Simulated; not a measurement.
{"formula": "Ba5As2", "space_group": "C2/c", "property": "Bader charges", "method": {"name": "r²SCAN+rVV10, with Bader's analysis of the density", "program": "our DFT code", "known_error": "In our tests on over 100 crystals, our DFT code's and VASP's mean charges of an element differed by 0.01 e in the median, and by about 0.3 e at most, in perchlorates, where our DFT code's match a calculation with all the electrons."}, "notes": ["Sites are numbered by element in the order of the structure's list, and are given only where an element's atoms differ by 0.05 e or more.", "A Bader charge is not an oxidation state: in a salt it's usually smaller, and in an alloy it also counts how the atoms share the space.", "Our own script averages the atoms' charges, and gives any maximum of the density on a bond between two like atoms of a non-metal or metalloid to those atoms.", "Electrons between the atoms, as in an electride, count as an atom's unless the density has a maximum there."], "caution": "The crystal's structure or ground state is in some doubt; see the notes after the results.", "structure": {"cell": {"a": 18.011, "b": 7.531, "c": 8.738, "beta": 97.59}, "sites": [["Ba", "4e", 0, 0.0876, 0.25], ["Ba", "8f", 0.0883, 0.3945, 0.9234], ["Ba", "8f", 0.2189, 0.0774, 0.33], ["As", "8f", 0.1061, 0.1941, 0.5893]], "relaxed_in": "r²SCAN+rVV10", "starting_structure": "a calculated one from the Alexandria database"}, "values": {"mean_charges_e": {"Ba": 0.77, "As": -1.93}, "charges_of_unlike_sites_e": {"Ba1": 1.06, "Ba2": 0.79, "Ba3": 0.61}, "mean_basin_volumes_Å3": {"Ba": 40.6, "As": 45.4}}, "ground_state": {"method": "r²SCAN+rVV10", "program": "our DFT code", "energy_above_hull_meV_per_atom": 31, "magnetic_order": "ferromagnetic", "kind_of_order_is_decided_in_this_method": false}, "notes_on_the_results": {"notes": ["The remaining notes are on the crystal's structure and ground state.", "DFT often gives a metal weak moments that the real one lacks, so this one's may not be real."]}, "run_times": {"this_property": ["Our DFT code, r²SCAN+rVV10 single point with Bader charges (14 atoms, 162 k-points, spin-polarised): 2.5 min on 16 vCPUs (AMD EPYC)."]}}